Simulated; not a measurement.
{"formula": "Ti2NbPt", "space_group": "Ama2", "property": "orbital make-up of the electronic states", "method": {"name": "r²SCAN, with Löwdin's projections of the states", "program": "our DFT code", "known_error": "In our tests on 61 crystals, our DFT code and VASP agreed within 0.05 eV on a centre and 1 point on a share nine times in ten, but another choice of orbitals often changes a share by 10 to 60% of itself, and typically moves a centre by 0.1 eV, or by 0.3 for an early metal's d and 0.7 for a metal's p."}, "notes": ["Our DFT code projects the states on free atoms' orbitals, made orthogonal by Löwdin's method, and our own script averages over energy, so counts and shares are approximate.", "A shell's centre is the mean energy of the middle 80% of its filled states, over all its element's atoms, and its marks are the means around their 10% and 90% points. Its count includes its share of the bonds, so a formally empty shell has one too.", "Energies are from the Fermi level, and states are counted down to −12 eV, or −17 for Ti 3d and Nb 4d. A shell may have gaps between its marks, so its centre is a mean and needn't be a level. Weight in a distant band can pull a mark far out, and the centre too.", "Densities of states are of both spins, and are converged to about 5%, except beside narrow peaks and in dips. Those at the Fermi level are averaged over about 0.1 eV, so beside a steep edge they take in its tail.", "The rest of the states lies in shells that aren't named, such as most elements' outer s, or in no orbital, as between the atoms. Most metals' empty p shells aren't projected on, so their neighbours' counts and shares take in part of that weight.", "These states are calculated without spin–orbit coupling, which would split Pt 5d."], "caution": "The crystal's structure or ground state is in some doubt; see the notes after the results.", "structure": {"cell": {"a": 5.122, "b": 7.149, "c": 7.136}, "sites": [["Ti", "4a", 0, 0, 0], ["Ti", "4b", 0.25, 0.1232, 0.3698], ["Nb", "4b", 0.25, 0.3731, 0.1201], ["Pt", "4b", 0.25, 0.2505, 0.7463]], "relaxed_in": "r²SCAN", "starting_structure": "a calculated one from the Open Quantum Materials Database"}, "values": {"filled_shells": {"Ti 3d": {"electrons_per_atom": 2.9, "centre_eV": -1.52, "lower_mark_eV": -4.5, "upper_mark_eV": -0.4}, "Nb 4d": {"electrons_per_atom": 4.4, "centre_eV": -2.0, "lower_mark_eV": -4.8, "upper_mark_eV": -0.5}, "Pt 5d": {"electrons_per_atom": 8.8, "centre_eV": -4.25, "lower_mark_eV": -4.9, "upper_mark_eV": -2.7}}, "states_at_the_fermi_level_per_eV_per_atom": 0.59, "mean_states_per_eV_per_atom_in_ranges_from_the_fermi_level": {"−1.5 to 0 eV": 1.26, "−0.3 to 0 eV": 0.66, "0 to 0.3 eV": 0.58, "0 to 1.5 eV": 1.01}, "shares_at_the_fermi_level_percent": {"Ti 3d": 52, "Nb 4d": 27, "Pt 5d": 8, "the rest": 13}, "states_at_the_fermi_level_per_eV_per_atom_of_its_element": {"Ti 3d": 0.61, "Nb 4d": 0.63, "Pt 5d": 0.2}}, "ground_state": {"method": "r²SCAN", "program": "our DFT code", "energy_above_hull_meV_per_atom": 0, "magnetic_order": "antiferromagnetic"}, "notes_on_the_results": {"notes": ["Within 1.5 eV of the Fermi level the density of states, per eV and atom and averaged over about 0.1 eV, is highest (1.71) at −1.20 eV. It stays above half of that from −1.63 to −0.33 eV, which reaches beyond those 1.5 eV. Within 1.5 eV of the Fermi level it is lowest (0.57) at +0.10 eV.", "The remaining notes are on the crystal's structure and ground state.", "DFT often gives a metal weak moments that the real one lacks, so this one's may not be real.", "Spin–orbit coupling takes the ground state's density of states at the Fermi level from 0.59 to 0.74 per eV per atom. So large a change may come from a sharp peak, and is then unreliable.", "Spin–orbit coupling takes the ground state's largest spin moment from 0.37 to 0.15 μB."]}, "run_times": {"this_property": ["Our DFT code, r²SCAN single point with density of states, 2 runs (16 atoms, 175 k-points, 1,053-point k-mesh for the density of states, spin-polarised): 99 s to 2.4 min each on 16 vCPUs (AMD EPYC)."]}}